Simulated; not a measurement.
{"formula": "BaCa2F6", "space_group": "C2/m", "property": "large polarons", "method": {"name": "r²SCAN, by Fröhlich's model and Feynman's solution of it, from the band masses, the Born charges and the vibrations at Γ", "program": "dft", "known_error": "In our tests on six simple semiconductors and halides, the electrons' coupling lay within 20% of the value that follows from measurements in five (listed by Devreese, arXiv:cond-mat/0004497) and was half of it in CuCl (whose measured phonon we took from memory), and holes, edges of d or f bands and compounds of Pb, Bi or Po weren't tested."}, "notes": ["Masses are in electron masses, at the polar phonons' energy from each band edge, and α is the Fröhlich coupling. The model leaves out short-range forces, which can trap a carrier whatever its α.", "Here k is in the reciprocal vectors of the cell that is given.", "The remaining notes are on the crystal's structure and ground state.", "The gap of a halide in r²SCAN is typically 25 to 35% too narrow, by our tests."], "values": {"electron_frohlich_coupling": 5.49, "electron_polaron_binding_meV": 230, "electron_polaron_mass_m_e": 3.1, "hole_frohlich_coupling": 22.6, "hole_polaron_binding_meV": null, "hole_polaron_mass_m_e": null, "mean_longitudinal_polar_phonon_meV": 39}, "structure": {"cell": {"a": 11.56, "b": 4.328, "c": 7.961, "beta": 119.57}, "sites": [["Ba", "2a", 0, 0, 0], ["Ca", "4i", 0.1757, 0, 0.6037], ["F", "4i", 0.0165, 0, 0.6836], ["F", "4i", 0.2668, 0, 0.3993], ["F", "4i", 0.3519, 0, 0.8931]], "relaxed_in": "r²SCAN", "starting_structure": "a calculated one from the Alexandria database"}, "ground_state": {"method": "r²SCAN", "program": "dft", "energy_above_hull_meV_per_atom": 98, "magnetic_order": "none"}, "notes_on_the_results": {"notes": ["ε∞ is 1.98 and ε₀ is 6.91, and 1/ε∞ − 1/ε₀, as a mean over directions, is 0.355. The longitudinal polar modes that screen most lie between 11 and 58 meV. One mean stands for them only roughly.", "Electrons, at Γ: the conductivity mass is 0.62, and α uses ⟨√m⟩² = 0.61. Summed over the polar modes, α is 5.49, and with a mean phonon of 39 meV the length √(ħ/2mω) is 12.7 Å. The polaron is bound by 230 meV, and its mass is 3.1.", "Holes, at Γ: the conductivity mass is 8.8, and α uses ⟨√m⟩² = 9.9. Summed over the polar modes, α is 22.64, and with a mean phonon of 38 meV the length √(ħ/2mω) is 3.2 Å. The polaron is bound by 2150 meV, and its mass is 72000. With the band's anisotropy, the coupling adds to the polaron's mass, to first order, as α = 33.03 would in a round band. By direction and band, the masses run from about 2.2 to 38 or more, so one mass stands for them only roughly. The polaron's binding and mass count as no value, since so strongly coupled a carrier may well trap itself and hop, which a large polaron's model doesn't describe. Many carriers would lie further from the edge than the band was followed, so the conductivity mass and the polaron's mass are rough. Another valley at a point near k = (0, 0.54, 0), 0.11 eV further from the gap, is left out.", "Each band within 0.12 eV of an edge is calculated out to 0.4 Å⁻¹ from it, and interpolated smoothly between the calculated directions. The conductivity mass is from the carriers' mean squared speed in those bands, by Boltzmann's weights. Their kT is set to two fifths of the phonons' energy, so that a parabolic band's current would be carried at that energy.", "For the coupling and the range of masses, a band is taken as a parabola in each direction, which understates α and the polaron's mass where it flattens further out. Where it doesn't reach the phonons' energy, the parabola is fitted where it comes nearest to that, and is rough. In the coupling, a split-off band counts by its Boltzmann factor at 300 K, or is left out if it's over 0.04 eV away and flat in some direction. A polaron's mass is the conductivity mass times the factor that Feynman's whole solution gives for the ellipsoid that best fits its band."]}, "run_times": {"this_property": ["r²SCAN DFPT Γ-point phonons, permittivity and Born charges with their ground state (9 atoms, 60 k-points, further k-points of its own for the field's response): 22 s on 16 vCPUs (Intel Xeon).", "r²SCAN single point with band energies, 4 runs (9 atoms, 60 k-points): from 7 s (bands at 37 k-points) to 23 s (bands at 105 k-points) on 4 vCPUs, summing to 69 s.", "Together these used 10 vCPU-minutes."]}}